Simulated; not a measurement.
{"formula": "Na5U2Cl12", "space_group": "P-1", "property": "electric field gradients and quadrupole couplings", "method": {"name": "r²SCAN+U (U = 1 eV on uranium)", "program": "dft", "known_error": "In our tests on 74 crystals, none a known magnet or with a U, 83 quadrupole couplings lay typically 10% from the measured ones, but small ones can be far off, and in four salts with nearly degenerate d orbitals Fe's Mössbauer splittings were mostly 1.6 to 3 times too large."}, "notes": ["The gradients are for atoms at rest. Vzz is the tensor's principal value of largest size. A coupling is the size of eQVzz/h, for the isotope's tabulated quadrupole moment Q (Stone, IAEA, INDC(NDS)-0833, 2021). A site's number counts its element's sites in the structure's order.", "Spin–orbit coupling is left out, which can move the gradients at and beside U. In our tests it moved some heavy elements' by next to nothing, and Bi's in Bi₂Se₃ by over half.", "The gradients are those of the magnetic state, whose order, uneven filling of the orbitals or slight distortion can give a site a gradient or an asymmetry that the structure's symmetry forbids. Where it makes a site's atoms differ, the largest is given. An NQR line leaves out the hyperfine field of that order, which would split it.", "The remaining notes are on the crystal's structure and ground state.", "The ground state's moments on uranium are the spins alone, without the orbital moments that spin–orbit coupling brings. The real moments on uranium, and their order, may be quite different, or they may vanish.", "r²SCAN+U can choose the wrong magnetic order, or give one to a crystal that really has none."], "caution": "Some of these results are doubtful; see the notes after them.", "structure": {"cell": {"a": 6.885, "b": 7.83, "c": 9.918, "alpha": 68.18, "beta": 85.12, "gamma": 73.28}, "sites": [["Na", "1a", 0, 0, 0], ["Na", "2i", 0.013, 0.7289, 0.5228], ["Na", "2i", 0.4993, 0.5265, 0.2058], ["U", "2i", 0.4864, 0.0074, 0.2468], ["Cl", "2i", 0.2009, 0.819, 0.2586], ["Cl", "2i", 0.2055, 0.3325, 0.2332], ["Cl", "2i", 0.2892, 0.3638, 0.5891], ["Cl", "2i", 0.2948, 0.7442, 0.9114], ["Cl", "2i", 0.3, 0.9167, 0.5493], ["Cl", "2i", 0.3026, 0.183, 0.9457]], "relaxed_in": "r²SCAN+U (U = 1 eV on uranium)", "starting_structure": "a calculated one from the Alexandria database"}, "values": {"sites": {"Na1": {"Vzz_1e21_V_per_m2": -0.42, "asymmetry": 0.49, "isotope": "23Na", "quadrupole_coupling_size_MHz": 1.06, "highest_NQR_line_MHz": 0.553}, "Na2": {"Vzz_1e21_V_per_m2": -0.6, "asymmetry": 0.07, "isotope": "23Na", "quadrupole_coupling_size_MHz": 1.52, "highest_NQR_line_MHz": 0.759}, "Na3": {"Vzz_1e21_V_per_m2": 0.64, "asymmetry": 0.46, "isotope": "23Na", "quadrupole_coupling_size_MHz": 1.61, "highest_NQR_line_MHz": 0.831}, "U": {"Vzz_1e21_V_per_m2": null}, "Cl1": {"Vzz_1e21_V_per_m2": 4.02, "asymmetry": 0.39, "Vzz_axis": "towards a neighbouring U", "isotope": "35Cl", "quadrupole_coupling_size_MHz": 7.93, "highest_NQR_line_MHz": 4.07}, "Cl2": {"Vzz_1e21_V_per_m2": 4.12, "asymmetry": 0.98, "isotope": "35Cl", "quadrupole_coupling_size_MHz": 8.14, "highest_NQR_line_MHz": 4.68}, "Cl3": {"Vzz_1e21_V_per_m2": 5.35, "asymmetry": 1.0, "isotope": "35Cl", "quadrupole_coupling_size_MHz": 10.6, "highest_NQR_line_MHz": 6.1}, "Cl4": {"Vzz_1e21_V_per_m2": -3.86, "asymmetry": 0.89, "Vzz_axis": "at 86° to its shortest bond (to U)", "isotope": "35Cl", "quadrupole_coupling_size_MHz": 7.62, "highest_NQR_line_MHz": 4.28}, "Cl5": {"Vzz_1e21_V_per_m2": 4.13, "asymmetry": 0.57, "Vzz_axis": "at 55° to its shortest bond (to Na)", "isotope": "35Cl", "quadrupole_coupling_size_MHz": 8.15, "highest_NQR_line_MHz": 4.29}, "Cl6": {"Vzz_1e21_V_per_m2": 4.82, "asymmetry": 0.34, "Vzz_axis": "at 90° to its shortest bond (to Na)", "isotope": "35Cl", "quadrupole_coupling_size_MHz": 9.52, "highest_NQR_line_MHz": 4.85}}}, "ground_state": {"method": "r²SCAN+U", "program": "dft", "energy_above_hull_meV_per_atom": 13, "magnetic_order": "ferromagnetic", "kind_of_order_is_decided_in_this_method": false}, "notes_on_the_results": {"notes": ["In 10²¹ V/m², Vzz comes out as −16.9 (asymmetry 0.28) at U. That isn't given as a value, since the f shell may be partly filled, and this calculation can't be relied on for which of its orbitals are filled.", "By Löwdin's projections, Cl3's p orbital along the axis of Vzz holds 1.79 electrons, and the two across it 1.90 each on average; Cl5's p orbital along the axis of Vzz holds 1.78 electrons, and the two across it 1.88 each on average; Cl6's p orbital along the axis of Vzz holds 1.76 electrons, and the two across it 1.87 each on average. These counts move charge from anions to cations, so they compare only between sites with like neighbours, and to about 0.03 electron. In our tests an imbalance of under 0.2 electron followed the gradient poorly.", "At Na1, Na2 and Na3, a coarser mesh of k-points may change the gradient by up to a quarter, or by 0.04 × 10²¹ V/m² where it is small.", "Where the asymmetry is near 1, Vzz's sign and axis say little.", "The remaining notes are on the crystal's structure and ground state.", "The magnetic order is undecided, since the lowest states are too close to rank with confidence.", "The electrons with a U may settle in several states, and this is the lowest that a search found in this cell.", "The crystal comes out as a metal with its U, which suits insulators: a U favours moments, and an order of charges or orbitals that would open a gap can be missed."]}, "run_times": {"this_property": ["r²SCAN+U single point with electric field gradients, 2 runs (19 atoms, spin-polarised): 3.3 min (210 k-points) and 9.6 min (480 k-points) on 16 vCPUs (Intel Xeon).", "r²SCAN+U single point (19 atoms, 240 k-points, spin-polarised): 3.7 min on 16 vCPUs (Intel Xeon).", "Together these used 4.4 vCPU-hours."]}}